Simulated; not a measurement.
{"step": "Si–H + H₂O → Si–OH + H₂", "site": "a dangling bond on Si, backed by two Si and one O", "place": "0.4 Å into the Si from interface 1, the upper (001) face of Si under HfO₂", "stack": "HfO₂ on Si(001)", "series": ["a molecule that takes the H off one passivated site (at H113, a dangling bond on Si, backed by two Si and one O) in a stack of HfO₂ on Si(001), by the molecule", "water at one passivated site (at H113, a dangling bond on Si, backed by two Si and one O) in a stack of HfO₂ on Si(001), by the passivant", "the step X–H + H₂O → X–OH + H₂ (X is the site's own atom), at the dangling bonds in a stack of HfO₂ on Si(001)"], "model": "The clean cell has 237 atoms and is 10.9 × 10.9 Å in the plane. It repeats 17 Å of Si and 14 Å of amorphous HfO₂, with no vacuum. The cell is a periodic stack of 17 Å of Si(001), at its own r²SCAN lattice in the plane, and 14 Å of amorphous HfO₂, of about 10.0 g/cm³. The channel's two faces have 24 Si–O and 4 Si–H bonds, and 2 Si–Si between their own atoms. The film has just enough oxygen to close every shell. The learned potentials NEP89 and PET-MAD melted the film and cooled it over about 160 ps, with restraints that kept the faces' chosen bonds, the layers and a small dipole, and kept it from crystallising. It was chosen from several such quenches for a clean gap and a weak field in the channel, in r²SCAN. r²SCAN made and undid 24 defects in it, to let it settle, and relaxed its atoms and its period. A real interface has many local structures, and this is only one model.", "method": "Plane-wave PAW DFT in our DFT code, with waves that fade out about a cutoff of 510 eV and end at 561, the one k-point (¼, ¼, ¼) and 0.01 eV of Gaussian smearing. A model of springs sketched routes for this step, with its possible partners and the sides from which they meet. A learned potential followed those, and proposed 4 routes. The meta-GGA r²SCAN took a single point at each one's top, and relaxed the ends of each, with all atoms free in a fixed lattice. It ran a climbing-image nudged elastic band of five inner images on 3 of them, and the one with about the lowest top is given, with a preference for the named bonds and for low ends. The screened hybrid HSE06 then relaxed that route's ends and band again. The values in the double range-separated hybrid HISS are single points on HSE06's structures. The values in r²SCAN+rVV10 and the GGA RPBE are single points on r²SCAN's structures. The periodic images of each stage's fitted dipole are removed by this study's own model of layered dielectrics. Every functional's start, top and end were solved with a search for lower electronic states. This is one step at one site of one model, and another mechanism can be lower. The energies have no vibrations, tunnelling or temperature.", "known_errors": "Against 10 measured activation energies of H₂'s reaction with dangling bonds and of the H's loss, with zero-point terms, HSE06 was 0.35 eV off on average (16% of their size). That missed our marks, but beat predicting no change between like cases. The others' mean misses were: HISS 0.36 eV (17%), r²SCAN 0.39 eV (18%). At the Si and Ge of a channel, its barriers counted from H₂ in the gas were on average 0.33 eV too low (21%), and its energies to free an H atom 0.48 eV too high (18%). Some of the measured barriers count from H₂ dissolved in the oxide, which could move that first error by 0.1 eV (6%) either way. Those are all in Si, SiGe, SiC or SiO₂, and no other material's, passivant's or step's energy was checked. In 162 cases drawn at random, a wider search from another seed found a top over 0.1 eV lower in r²SCAN for 11, by up to 1.05 eV (65% of its barrier). In 124 cases, VASP's r²SCAN barrier on the same structures differed by 0.01 eV on average (0.9%).", "notes": ["In r²SCAN the path passes a well of at least 0.24 eV, so it is more than one step, and only one of its tops was climbed.", "In r²SCAN another route's start, with the reactants placed otherwise, lies 0.55 eV under this one's, so the barrier from there is that much higher.", "The two paths differ in whether Hf163–O239, O114–Hf163 and Hf163–O195 change, so some of the functionals' spread may come from that.", "HSE06's start relaxed to another structure than r²SCAN's, with an atom over 0.7 Å away, so their reaction energies and the barriers from there can't be compared."], "conventions": "The reaction energy is the end's less the start's. Each is this route's own local minimum, with the reactants or the products side by side, and their lowest form can lie well under it. Atoms keep their numbers in the clean stack, but for added ones and the site's own H, which follow those, and z runs across the layers. Each near atom is given in one periodic image, so a bond may cross the cell's edge. An IAO charge is an atom's charge in our DFT code's intrinsic atomic orbitals.", "bonds_in_HSE06": {"broken": ["Si102–H238", "Hf146–O239", "Hf163–O239", "O239–H241"], "formed": ["Si102–O239", "O114–Hf163", "Hf163–O195", "H238–H241"]}, "barrier_eV": {"HSE06": 1.57, "HISS": 1.67, "r²SCAN": 0.98, "r²SCAN+rVV10": 0.97, "RPBE": 1.14}, "reverse_barrier_eV": {"HSE06": 2.06, "HISS": 2.16, "r²SCAN": 2.08, "r²SCAN+rVV10": 2.05, "RPBE": 2.09}, "reaction_energy_eV": {"HSE06": -0.49, "HISS": -0.5, "r²SCAN": -1.1, "r²SCAN+rVV10": -1.09, "RPBE": -0.95}, "eV over the neutral passivated site alone and H₂O in the gas": {"start": {"HSE06": 0.02, "HISS": -0.09, "r²SCAN": 0.34, "r²SCAN+rVV10": 0.1, "RPBE": 1.01}, "top": {"HSE06": 1.59, "HISS": 1.58, "r²SCAN": 1.32, "r²SCAN+rVV10": 1.06, "RPBE": 2.15}, "end": {"HSE06": -0.47, "HISS": -0.59, "r²SCAN": -0.76, "r²SCAN+rVV10": -0.99, "RPBE": 0.06}}, "agreement_of_the_functionals": "The hybrids' path and the others' join different structures, so their values can't be compared.", "paths": {"HSE06": {"distance_along_it_angstrom": [0.0, 3.01, 5.32, 8.61, 10.13, 12.24, 14.4], "uncorrected_energy_eV": [0.0, 0.43, 0.59, 1.22, 1.57, -0.15, -0.49], "lengths_angstrom": {"Si102–H238": [1.48, 1.49, 1.46, 1.52, 2.69, 3.31, 3.56], "Si102–O239": [3.36, 3.05, 2.8, 1.76, 1.73, 1.63, 1.63], "O114–Hf163": [2.89, 2.39, 2.4, 2.34, 2.43, 2.71, 2.44], "Hf146–O239": [2.7, 2.31, 2.42, 3.1, 3.23, 3.29, 3.24], "Hf163–O195": [3.03, 2.25, 2.22, 2.2, 2.21, 2.25, 2.2], "Hf163–O239": [2.35, 3.23, 4.0, 3.73, 3.64, 3.82, 3.47], "H238–H241": [1.86, 1.32, 1.82, 2.21, 1.87, 0.75, 0.74], "O239–H241": [0.97, 0.98, 0.97, 1.12, 1.09, 1.86, 2.25]}}, "r²SCAN": {"distance_along_it_angstrom": [0.0, 2.29, 3.87, 5.42, 7.64, 9.62, 9.96], "uncorrected_energy_eV": [0.0, 0.68, 0.44, 0.98, -0.77, -1.08, -1.1], "lengths_angstrom": {"Si102–H238": [1.46, 1.49, 1.56, 2.7, 3.37, 3.6, 3.56], "Si102–O239": [2.84, 2.06, 1.71, 1.73, 1.63, 1.64, 1.64], "Hf146–O239": [2.39, 2.96, 2.96, 3.23, 3.28, 3.21, 3.22], "H238–H241": [1.75, 1.98, 2.13, 1.86, 0.75, 0.74, 0.74], "O239–H241": [0.97, 0.99, 1.69, 1.09, 1.87, 2.34, 2.23]}}}, "hydrogen's_vibrations_in_r²SCAN": {"moving_atoms_with_all_others_held": ["H238", "H241"], "harmonic_modes_per_cm": {"start": [512, 572, 1054, 1161, 2288, 3555], "top": [594, 1006, 1052, 1122, 1379, 1698], "end": [319, 369, 426, 497, 539, 4385]}, "note": "The top's unstable mode needs atoms that are held here, so it isn't among these, and the top's zero-point term keeps a mode too many.", "zero_point_energy_to_add_eV": {"barrier": {"H": -0.142, "D": -0.1}, "reverse_barrier": {"H": 0.019, "D": 0.014}, "reaction_energy": {"H": -0.162, "D": -0.114}}}, "rates": {"about": "Estimates as (kT/h) exp(−barrier/kT), with any zero-point term above, and with no entropy or tunnelling. They are for atoms that already lie as at that end, so the supply of a reactant isn't in them. A barrier under 0.15 eV has none, nor has a path with no top between its ends, or an end that is held or that lies over a dip. The isotope ratio is from the harmonic partition functions of the modes above. An error of 0.1 eV is a factor of 18 at 125 °C, and of 6 at 400 °C.", "forward at 125 °C": {"log10_per_second": {"HSE06": -5.2, "HISS": -6.4, "r²SCAN": 2.3, "r²SCAN+rVV10": 2.4, "RPBE": 0.3}, "rate_over_that_with_D_for_every_moving_H": 3.6}, "forward at 400 °C": {"log10_per_second": {"HSE06": 2.5, "HISS": 1.7, "r²SCAN": 6.9, "r²SCAN+rVV10": 6.9, "RPBE": 5.7}, "rate_over_that_with_D_for_every_moving_H": 2.0}, "reverse at 125 °C": {"log10_per_second": {"HSE06": -13.4, "HISS": -14.7, "r²SCAN": -13.7, "r²SCAN+rVV10": -13.3, "RPBE": -13.8}, "rate_over_that_with_D_for_every_moving_H": 1.5}, "reverse at 400 °C": {"log10_per_second": {"HSE06": -2.4, "HISS": -3.2, "r²SCAN": -2.6, "r²SCAN+rVV10": -2.3, "RPBE": -2.6}, "rate_over_that_with_D_for_every_moving_H": 1.5}}, "electrons_in_HSE06": {"gap of Si, eV": 1.13, "start": {"iao_charges": {"H238": -0.11, "O239": -0.67, "H240": 0.4, "H241": 0.38, "Si102": 0.65}}, "top": {"iao_charges": {"H238": -0.39, "O239": -0.65, "H240": 0.4, "H241": 0.39, "Si102": 0.99}}, "end": {"iao_charges": {"H238": 0.03, "O239": -0.84, "H240": 0.38, "H241": -0.02, "Si102": 1.06}}}, "ends_in_HSE06": {"start": [{"atom": "H238", "bonds_angstrom": {"Si102": 1.483}}, {"atom": "O239", "bonds_angstrom": {"H241": 0.967, "H240": 0.988, "Hf163": 2.354, "Hf146": 2.697}, "bond_angles_degrees": [86.1, 108.2, 110.1, 111.6, 112.7, 125.9]}, {"atom": "H240", "bonds_angstrom": {"O239": 0.988}}, {"atom": "H241", "bonds_angstrom": {"O239": 0.967}}, {"atom": "Si102", "bonds_angstrom": {"H238": 1.483, "O107": 1.659, "Si94": 2.346, "Si93": 2.386}, "bond_angles_degrees": [104.8, 106.1, 109.6, 110.1, 112.0, 113.8]}], "end": [{"atom": "H238", "bonds_angstrom": {"H241": 0.745}}, {"atom": "O239", "bonds_angstrom": {"H240": 0.975, "Si102": 1.632}, "bond_angles_degrees": [111.8]}, {"atom": "H240", "bonds_angstrom": {"O239": 0.975}}, {"atom": "H241", "bonds_angstrom": {"H238": 0.745}}, {"atom": "Si102", "bonds_angstrom": {"O239": 1.632, "O107": 1.66, "Si93": 2.344, "Si94": 2.359}, "bond_angles_degrees": [106.0, 107.3, 108.0, 109.4, 111.7, 114.4]}]}, "near_atoms_in_HSE06_angstrom": {"start": {"H241": [-0.74, 1.21, -1.13], "O239": [-0.44, 1.87, -0.49], "O199": [0.23, 0.81, 1.85], "H240": [-0.59, 2.77, -0.88], "H238": [0.03, -0.48, -1.12], "O227": [2.16, -0.3, 0.81], "O139": [-0.29, -2.14, 0.95], "Si102": [-0.73, -0.94, -2.31], "Hf146": [1.84, 1.77, 0.94], "Hf163": [-1.56, 1.7, 1.58], "O177": [-2.41, -0.07, 1.02], "Hf185": [0.83, -1.05, 2.44], "O195": [0.85, 3.43, 0.95], "O107": [-1.75, -2.11, -1.73], "O108": [2.23, -2.7, -1.0], "O110": [2.66, 2.15, -0.83], "Si93": [-1.84, 0.86, -3.41], "O114": [-3.01, 2.85, -0.64], "Si94": [0.85, -1.9, -3.76], "Si103": [-3.41, 2.11, -2.01], "Si99": [2.89, 2.65, -2.34], "O191": [-1.65, 3.81, 1.57], "Si101": [-2.86, -3.23, -2.24], "O115": [-1.13, 4.36, -1.44], "Si96": [1.11, 3.57, -3.6], "Si88": [-0.4, 2.19, -4.8], "Hf154": [-2.42, 4.85, 0.09], "Si104": [-0.2, 5.14, -2.49]}, "top, those over 0.1 Å from the start": {"H241": [0.0, 0.0, 0.0], "O239": [0.28, -0.39, -0.98], "O199": [0.08, 0.5, 1.37], "H240": [1.03, -1.01, -0.85], "H238": [-1.28, 1.22, -0.6], "O139": [-0.31, -2.29, 0.93], "Si102": [-0.77, -0.81, -2.28], "Hf163": [-1.61, 1.8, 1.23], "O177": [-2.47, -0.21, 1.15], "Hf185": [0.83, -1.17, 2.42], "O195": [0.23, 2.98, 0.94], "O107": [-1.79, -1.96, -1.69], "O108": [2.11, -2.61, -0.96], "O110": [2.51, 2.31, -0.75], "Si93": [-1.83, 0.98, -3.34], "O114": [-2.96, 2.85, -0.49], "Si103": [-3.34, 2.14, -1.9], "Si99": [2.83, 2.76, -2.27], "O191": [-1.9, 3.95, 1.67], "Si101": [-2.87, -3.11, -2.24], "O115": [-1.41, 4.54, -1.64], "Hf154": [-2.48, 4.91, 0.03], "Si104": [-0.29, 5.23, -2.54]}, "end, those over 0.1 Å from the start": {"H241": [-0.03, 1.95, -1.66], "O239": [-0.09, -0.19, -0.96], "O199": [0.14, 0.62, 1.77], "H240": [-0.12, -0.8, -0.2], "H238": [-0.34, 2.59, -1.46], "Si102": [-0.78, -0.84, -2.29], "Hf146": [1.73, 1.68, 0.98], "Hf163": [-1.54, 1.78, 1.5], "O177": [-2.4, -0.15, 1.12], "Hf185": [0.84, -1.15, 2.48], "O195": [0.2, 2.98, 0.93], "O110": [2.51, 2.29, -0.75], "O114": [-2.71, 2.63, -0.47], "Si103": [-3.29, 2.06, -1.89], "Si99": [2.83, 2.73, -2.27], "O191": [-1.87, 3.95, 1.75], "O115": [-1.41, 4.54, -1.64], "Si104": [-0.29, 5.21, -2.56]}}, "other_routes_in_r²SCAN": ["Its top lies 0.09 eV over the given one's.", "Its top lies 0.14 eV over the given one's."], "run_times": ["r²SCAN relaxation in our DFT code (237 atoms): 120 s on 16 vCPUs (AMD EPYC).", "r²SCAN single point with a search for lower states in our DFT code, 4 runs (237 to 240 atoms): 243 to 985 s each on 16 vCPUs (AMD EPYC, Intel Xeon).", "sketches of the reaction's routes from a model of springs: 4 s on 2 vCPUs (AMD EPYC).", "searches for saddles and their ends with a learned potential, and not DFT (240 atoms): 129 s on one shared H100.", "r²SCAN single point in our DFT code, 4 runs (240 atoms): 52 to 91 s each on 16 vCPUs (AMD EPYC, Intel Xeon).", "r²SCAN relaxation of a reaction's end in our DFT code, 8 runs (240 atoms): 188 to 349 s each on 16 vCPUs (AMD EPYC, Intel Xeon).", "r²SCAN elastic band in our DFT code, 3 runs (240 atoms): 1,275 to 3,832 s each on 16 vCPUs (AMD EPYC, Intel Xeon).", "HSE06 relaxation in our DFT code (237 atoms): 712 s on 16 vCPUs (AMD EPYC).", "HSE06 single point with a search for lower states in our DFT code (237 atoms): 1,194 s on 32 vCPUs (AMD EPYC).", "HSE06 relaxation of a reaction's end in our DFT code, 2 runs (240 atoms): 2,820 to 3,984 s each on 16 vCPUs (Intel Xeon, Intel Xeon Platinum 8488C).", "HSE06 elastic band in our DFT code (240 atoms): 7,843 s on 32 vCPUs (Intel Xeon).", "HSE06 single point with a search for lower states in our DFT code, 3 runs (240 atoms): 61 s each on one H100.", "HISS single point with a search for lower states in our DFT code, 3 runs (240 atoms): 78 to 80 s each on one H100.", "HISS single point with a search for lower states in our DFT code (237 atoms): 1,365 s on 32 vCPUs (AMD EPYC).", "RPBE single point with a search for lower states in our DFT code, 4 runs (237 to 240 atoms): 127 to 721 s each on 16 vCPUs (AMD EPYC, Intel Xeon).", "r²SCAN+rVV10 single point with a search for lower states in our DFT code, 4 runs (237 to 240 atoms): 186 to 301 s each on 16 vCPUs (AMD EPYC, Intel Xeon).", "r²SCAN displacements of hydrogen in our DFT code, 3 runs (240 atoms): 415 to 551 s each on 16 vCPUs (AMD EPYC, Intel Xeon 6975P-C)."]}